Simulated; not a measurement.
{"formula": "AgInS2", "space_group": "I-42d", "property": "point defect", "of": {"defect": "interstitial In"}, "method": {"name": "r²SCAN supercell at one k-point, searched from several starting structures in PBEsol, corrected for its size, and set against HSE06's band edges, with the energies of the states that are stable or nearly so from a larger supercell of 96 atoms", "program": "VASP 6.6.1, with our DFT code for the band edges and the permittivity, and pydefect 0.10.1 for the correction", "known_error": "This sort of defect wasn't checked systematically, but donors' levels deeper than 0.1 eV were 0.4 eV from measured ones on average, and anion vacancies' 0.6 eV; formation energies were 0.5 eV off for Schottky and Frenkel pairs, nearly all in halides, and a like calculation of neutral oxygen vacancies was 0.8 eV off; those tests had no larger supercell."}, "notes": ["Charges from +3 to +1 were calculated, in a supercell of 48 atoms whose images lie 10.9 Å apart. There, at one mean-value k-point, away from Γ, VASP relaxed 13 defect structures with PBEsol, and then, with r²SCAN, the best at each charge that the defect held. A relaxation stops, often at its first step in the second functional, once it is predicted to gain under 4 meV more in the first or 8 meV in the second, and that gain is counted. One that runs out of steps may have up to 50 meV left. The size correction (after Kumagai and Oba) uses a static permittivity of 9.5 to 10.1 by axis.", "The remaining notes are on the crystal's structure and ground state.", "r²SCAN puts Cu's and Ag's filled d levels too high, so such a compound's gap is typically 0.6 to 1.1 eV too narrow, and can close."], "caution": "Some of these results are doubtful; see the notes after them.", "structure": {"cell": {"a": 5.897, "c": 11.328}, "sites": [["Ag", "4a", 0, 0, 0], ["In", "4b", 0, 0, 0.5], ["S", "8d", 0.2618, 0.25, 0.125]], "relaxed_in": "r²SCAN", "starting_structure": "a measured one from the Crystallography Open Database"}, "values": {"host_band_gap_eV": 1.47, "stable_charges": [3, 1], "further_charges_may_be_stable": true, "transition_levels": [{"charges": "+3/+1", "above_valence_band_eV": 0.43, "below_conduction_band_eV": 1.03}], "formation_energy_with_fermi_level_at_valence_band_top_eV": {"+3": 0.44, "+2": 0.92, "+1": 1.31}, "formation_energy_with_fermi_level_in_mid_gap_eV": 2.05, "growth_for_these_energies": {"favours_the_defect": "most", "chemical_potentials_from_elements_at_0_K_eV": {"In": -0.93}, "in_equilibrium_with": ["elemental Ag", "solid AgIn₅S₈ from the Materials Project"]}, "opposite_growth": {"chemical_potentials_from_elements_at_0_K_eV": {"In": -2.06}, "in_equilibrium_with": ["solid AgS₂ (structure by analogy)"], "adds_to_formation_energy_eV": 1.13}, "capture_of_a_carrier": {"charge_before": 3, "captures": "electron", "zero_phonon_line_eV": 0.99, "relaxation_energy_eV": 0.58, "mean_phonon_energy_meV": null, "huang_rhys_factor": null, "classical_barrier_to_nonradiative_capture_eV": null, "emission_peak_if_radiative_eV": null, "emission_width_at_300_K_eV": null}}, "ground_state": {"method": "r²SCAN", "program": "our DFT code", "energy_above_hull_meV_per_atom": 0, "magnetic_order": "none"}, "notes_on_the_results": {"notes": ["Aligned by the mean electrostatic potential, HSE06's valence-band top lies 0.47 eV below r²SCAN's, and its conduction-band bottom 0.18 eV above r²SCAN's, whose gap is 0.81 eV with the supercell's settings. Unless it is said below, a deep level stays put while those edges move, so its depth changes by that edge's shift.", "With r²SCAN, VASP also relaxed the states that are stable or nearly so in a larger supercell, of 96 atoms whose images lie 13.7 Å apart, and corrected them likewise. That changed their energies by −0.05 eV at +3, +0.02 eV at +2 and +0.01 eV at +1. The results include those changes, while the structures, the relaxation that follows a capture and any other state's energy are the first cell's. Counting from the valence-band top, the first cell alone gave (+3/+1) at 0.41 eV; (+1/0) shallow, about 0.022 eV from the conduction-band bottom by a hydrogen-like model. Not all of that is settled.", "The level (+3/+1) takes more than one electron at once, but there the charge +2 lies 0.04 eV higher, so near that a negative U isn't shown.", "At a charge of +3, it has 4 S at 2.42 to 2.57 Å and 1 Ag at 2.83 Å, and one Ag atom has moved 0.8 Å away from it. At a charge of +1, it has 2 S at 2.54 to 2.75 Å and 2 Ag at 2.84 to 2.91 Å, and one Ag atom has moved 1.4 Å away from it.", "From its element at 0 K, whatever else that would form, it costs 0.93 eV less.", "At a charge of +3 the defect can capture an electron from the conduction-band bottom, which frees 0.99 eV. The atoms then rearrange, by 62.6 amu^½ Å in mass-weighted distance, and give 0.58 eV to phonons, so the emission peaks at 0.40 eV. Of that relaxation, 0.05 eV is the correction for the cell's size, mostly for the ions' polarisation beyond it. The motion and its forces are only those within the cell. An atom moves by 1.5 Å or more, so that distance is too long if a like site lies nearer. By the forces that set off that motion, the phonons' mean energy is 21 meV, and so the Huang–Rhys factor is 28. That makes the band 0.26 eV wide at half its height in the cold, and 0.42 eV at 300 K. The two states' parabolas cross 0.07 eV up, which is the classical barrier to capture without light. Any error in HSE06's gap passes into these energies. This capture is at the level (+3/+2), 0.48 eV above the valence-band top and 0.99 eV below the conduction-band bottom. That isn't among the levels above, since the state at a charge of +2 misses being stable by 0.04 eV where it comes nearest. In that state, with one unpaired electron and 34% of the atoms' spin on one In, it has 2 S at 2.46 to 2.62 Å and 2 Ag at 2.79 to 2.87 Å, and one Ag atom has moved 1.4 Å away from it. One pair of parabolas doesn't describe so long a move, so the phonons' energy, the Huang–Rhys factor and the barrier can't be trusted. By these energies so much of what the capture frees goes to phonons that it would hardly give light, so its peak and width are only for information. In our tests in GaN, this method's emission peaks were 0.15 to 0.9 eV too low.", "No run was made at a negative charge, since the search stops where PBEsol shows no level of the defect's own for more electrons, so such a state isn't ruled out.", "No charge more negative than +1 was calculated. The defect may rearrange again to take more carriers, so which of those are stable isn't known.", "These numbers aren't settled, and are only for information. With the Fermi level at the valence-band top, the formation energy came out at 2.76 eV at a charge of 0. Counted from the valence-band top, the runs put the level (+1/0) at 1.44 eV.", "The size correction reaches 2.2 eV in the first supercell, so the energy at a charge of +3 is less sure. The level (+3/+1) lies inside r²SCAN's own valence band, and would leave the gap if it moved with that edge to HSE06's. Each charge's spin was chosen at a k-point that splits degenerate levels, and in PBEsol unless another came close there, so a higher one may be the true one. Only its likeliest places were calculated, so a lower one may have been missed. Only the nearest neighbours are listed, so longer bonds may be left out."]}, "run_times": {"this_property": ["Our DFT code, r²SCAN single point (8 atoms, 75 k-points): 8 s on 4 vCPUs (Intel Xeon).", "Our DFT code, HSE06 single point with band energies (8 atoms, 75 k-points, bands at 2 k-points): 42 s on 16 vCPUs (AMD EPYC).", "Our DFT code, r²SCAN single point with band energies (8 atoms, 5×5×5 k-mesh, bands at 4 k-points): 10 s on 4 vCPUs (AMD EPYC).", "Our DFT code, r²SCAN DFPT Γ-point phonons, permittivity and Born charges with their ground state (8 atoms, 147 k-points, further k-points of its own for the field's response): 46 s on 16 vCPUs (Intel Xeon).", "pydefect, finite-size charge corrections, 21 runs: 1 to 3 s each on 4 vCPUs, summing to 38 s.", "Its runs, timed or not, include those on the perfect crystal, and any on an element, but not those behind its hull of competing phases."]}}